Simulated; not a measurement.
{"formula": "RhSnAs", "space_group": "P2_1/c", "property": "Mössbauer parameters", "of": {"nucleus": "119Sn"}, "method": {"name": "r²SCAN", "program": "dft", "known_error": "In our tests its isomer shifts missed 27 measured ones by 0.12 mm/s on average, and its splittings were typically a quarter off, and too large for tin(II)."}, "notes": ["The parameters are for atoms at rest. Velocities are for the γ ray of 23.87 keV. The splitting has the sign of eQVzz, for the excited level's tabulated quadrupole moment Q of −132 mb (Stone, IAEA, INDC(NDS)-0833, 2021).", "The isomer shift is against CaSnO₃ or SnO₂, from the density at the nucleus by a straight line that is fitted to the measured shifts of 27 sites. How well it ranks similar crystals hasn't been tested.", "Spin–orbit coupling is left out, which can move the gradients at and beside Sn. In our tests it moved some heavy elements' by next to nothing, and Bi's in Bi₂Se₃ by over half."], "values": {"sites": {"Sn": {"isomer_shift_mm_per_s": 2.22, "quadrupole_splitting_mm_per_s": -1.21, "Vzz_1e21_V_per_m2": 14.5, "asymmetry": 0.14, "Vzz_axis": "towards a neighbouring As"}}}, "structure": {"cell": {"a": 6.427, "b": 6.282, "c": 6.493, "beta": 113.56}, "sites": [["Rh", "4e", 0.2047, 0.017, 0.1974], ["Sn", "4e", 0.3555, 0.6343, 0.1228], ["As", "4e", 0.153, 0.131, 0.8268]], "relaxed_in": "r²SCAN", "starting_structure": "a calculated one from the Alexandria database"}, "ground_state": {"method": "r²SCAN", "program": "dft", "energy_above_hull_meV_per_atom": 74, "magnetic_order": "none"}, "notes_on_the_results": {"notes": ["By Löwdin's projections, Sn's valence shell holds 1.52 s and 2.35 p electrons, of which the p orbital along the axis of Vzz holds 0.67 electrons, and the two across it 0.84 each on average. These counts move charge from anions to cations, so they compare only between sites with like neighbours, and to about 0.03 electron. In our tests an imbalance of under 0.2 electron followed the gradient poorly. In a few test crystals an s electron was worth about +3.6 mm/s of shift, and a p electron −0.4."]}, "run_times": {"this_property": ["r²SCAN single point with electric field gradients, 2 runs (12 atoms): 8 s (392 k-points) and 40 s (810 k-points) on 16 vCPUs.", "r²SCAN single point (12 atoms, 392 k-points): 33 s on 16 vCPUs (Intel Xeon).", "Together these used 22 vCPU-minutes."]}}